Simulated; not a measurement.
{"formula": "Zr2CoNiIr2Al2", "space_group": "P-4m2", "property": "magnetic moments under pressure", "method": {"name": "r²SCAN, from cells of slightly less and more volume with the shape and atoms relaxed, at 0 K", "program": "dft", "known_error": "In our tests of r²SCAN on three strongly magnetic metals, the net moment's fall with pressure was within 12% of the measured one in two of them, but three times too small in YFe₂, and in 29 crystals whose d ln m/d ln V was 1 or more, another meta-GGA found no magnetic order in half, and typically differed by a factor of two in the rest."}, "notes": ["The values leave out spin–orbit coupling.", "The remaining notes are on the crystal's structure and ground state.", "r²SCAN puts the magnetic metals Cr, Fe and Co too low in energy beside many of their compounds, so one that has been made can seem unstable, most of all where that element is among its competing phases.", "r²SCAN can give a metal moments that are too large, or that the real one lacks, and can choose the wrong order."], "structure": {"cell": {"a": 4.409, "c": 6.225}, "sites": [["Zr", "2g", 0, 0.5, 0.2511], ["Co", "1a", 0, 0, 0], ["Ni", "1c", 0.5, 0.5, 0.5], ["Ir", "1b", 0.5, 0.5, 0], ["Ir", "1d", 0, 0, 0.5], ["Al", "2g", 0, 0.5, 0.7526]], "relaxed_in": "r²SCAN", "starting_structure": "a calculated one from the Open Quantum Materials Database"}, "values": {"log_moment_slope_with_log_volume": 1.0, "hydrostatic_bulk_modulus_GPa": 189}, "ground_state": {"method": "r²SCAN", "program": "dft", "energy_above_hull_meV_per_atom": 16, "magnetic_order": "antiferromagnetic"}, "notes_on_the_results": {"notes": ["With 2% less and more volume (steps of 0.02 in ln V), and the shape and atoms relaxed, in the same magnetic order, the pressure changes by +3.95 and −3.62 GPa, which is a bulk modulus of 189 GPa. Each 1% of volume changes a by 0.33% and c by 0.33%.", "The integral of the spin density's size, which is 0.25 μB per atom, changes by −1.99% when squeezed and by +2.01% when stretched, so d ln m/d ln V is 1.00."]}, "run_times": {"this_property": ["r²SCAN relaxation in a fixed cell, 7 runs (16 atoms, 360 k-points, spin-polarised): from 34 s (1 step) to 47 s (3 steps) on 16 vCPUs (AMD EPYC), summing to 4.8 min."]}}